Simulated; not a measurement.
{"property": "how strain changes a hop's barrier", "host": "fcc Al", "formula": "Al", "defect": "W on a site of Al paired with a vacancy of Al", "symbol": "W_Al–v_Al", "method": "Plane-wave PAW DFT, in a supercell of 108 sites with 6×6×6 k-points, Methfessel–Paxton smearing of 0.2 eV and the defect's own symmetry, at 0 K and without vibrations, dispersion or spin–orbit coupling. The starts are the lowest form and the highest saddle of the lowest path for long-range travel that a search with elastic bands had found in r²SCAN, without strain and with an older build. That path keeps the vacancy within 4.0 Å of the guest. PBEsol relaxed the atoms to 0.005 eV/Å without strain, and to 0.01 at each strain of the series. The saddle, to twice those forces, came from a minimum-mode search on 2×2×2 k-points that tested its curvature and order once but not its ends, and was mostly followed by relaxations across that mode and our own Newton steps along it. r²SCAN and RPBE each moved the atoms again, without strain. Each method has its own lattice and elastic constants, and its cutoff's middle is 390 eV in PBEsol, 450 eV in r²SCAN and 390 eV in RPBE. Each relaxed cell was searched for lower electronic states of that symmetry. A strained one starts from the unstrained structure and magnetic order, so another form may come lower under strain. Dipoles come from the stress less the perfect supercell's, averaged over the defect's own symmetry.", "known_error": "This kind missed its check against measurements. The main methods missed five measured migration volumes, all small and four of them in metals, by 93% of their mean size on average, and one in its sign. PBEsol came within 15% on average of ten activation volumes of diffusion in Cu, Ag, Au and Al, but those are mostly the vacancy's formation. Five interstitials' anisotropies at rest in bcc metals came within 4% on average, though four were measured only as one range. No compound or saddle's anisotropy was checked. The k-mesh suits the barrier and the migration volume, in which its error mostly cancels, but is coarse for each state's own relaxation volume and dipole. ", "definitions": "Strain and stress are positive in tension. The conventional cell's a lies along x and its b in the plane of x and y, and tensors are listed as xx, yy, zz, yz, xz and xy. The elastic dipole is minus the formation energy's slope in the strain, with the atoms' chemical potentials fixed. The relaxation volume is that energy's slope in the pressure, where 1 Å³ is 6.24 meV/GPa. It's the crystal's change of volume at a fixed number of sites. An atom's listed neighbours are only its nearest, and may leave out bonds that are over about a tenth longer. So these volumes and the series leave out the new site that a vacancy's atom may take elsewhere, which its formation volume and enthalpy would include. The barrier is the saddle's energy over the lowest form's, which needn't lie beside it, and leaves out the defect's formation. The migration dipole is the saddle's less the mean over the lowest form's orientations, and a positive migration volume means that pressure raises the barrier. Under biaxial strain the crystal is a film on the named plane with a free face, and under uniaxial stress a bar along the named direction with free sides, both by linear elasticity. Slopes are for the printed orientation under each equivalent plane or direction. The series takes at each sign the one that lowers the energy most, as if the defect could turn, and does so for the form and the saddle separately, so it gives the easiest copy of this hop, which needn't be enough for long-range travel. The barrier's slopes hold only while a strain splits the lowest form's orientations by less than kT.", "notes": [], "host_crystal": {"space_group": "Fm-3m", "a_b_c_Å": {"PBEsol": [4.015, 4.015, 4.015], "r²SCAN": [3.994, 3.994, 3.994], "RPBE": [4.065, 4.065, 4.065]}, "volume_per_atom_Å3": {"PBEsol": 16.18, "r²SCAN": 15.93, "RPBE": 16.8}, "bulk_modulus_GPa": {"PBEsol": 82, "r²SCAN": 92, "RPBE": 76}, "elastic_constants_in_PBEsol_GPa": {"C11": 118, "C12": 64, "C44": 36}}, "lowest_form": {"structure_in_PBEsol": {"point_group_within_0.04_Å": "4mm", "in_words": "One W has 12 Al at 2.76 to 2.79 Å, and lies on a site of Al, which in the perfect crystal has 12 neighbours at a mean 2.84 Å. A site of Al, which in the perfect crystal has 12 neighbours at a mean 2.84 Å, is empty, with 12 Al at 2.76 to 2.81 Å from its middle.", "nearest_atoms_Å": ["W 1.99 0.00 0.00", "Al 0.03 1.95 0.00", "Al 0.03 0.00 1.95", "Al -1.97 1.95 1.95", "Al 0.03 -1.95 0.00", "Al 0.03 0.00 -1.95", "Al -1.97 -1.95 1.95", "Al -1.97 1.95 -1.95", "Al -1.97 -1.95 -1.95", "Al 2.02 1.97 1.97", "Al 2.02 -1.97 1.97", "Al 2.02 1.97 -1.97", "Al 2.02 -1.97 -1.97", "Al -3.96 1.98 0.00", "Al -3.96 0.00 1.98", "Al -3.96 -1.98 0.00", "Al -3.96 0.00 -1.98", "Al 3.98 1.96 0.00", "Al 3.98 0.00 1.96", "Al 3.98 -1.96 0.00"]}, "Bader_charges_and_volumes_in_PBEsol": "W -2.61 e and 29.0 Å³", "elastic_dipole_eV": {"PBEsol": [-6.3, -5.3, -5.3, 0.0, 0.0, 0.0], "r²SCAN": [-5.8, -3.6, -3.6, 0.0, 0.0, 0.0], "RPBE": [-6.0, -5.0, -5.0, 0.0, 0.0, 0.0]}, "relaxation_volume_Å3": {"PBEsol": -11.1, "r²SCAN": -7.5, "RPBE": -11.3}}, "saddle": {"structure_in_PBEsol": {"point_group_within_0.04_Å": "mmm", "in_words": "One W lies between the sites, with 4 Al at 2.59 Å and 4 Al at 2.88 Å. A site of Al, which in the perfect crystal has 12 neighbours at a mean 2.84 Å, is empty, with 2 Al at 2.54 Å and 9 Al at 2.80 to 2.96 Å from its middle. A second has the same distances. The host's other largest moves are Al by 0.30 Å, Al by 0.30 Å, Al by 0.30 Å and Al by 0.30 Å.", "nearest_atoms_Å": ["W 0.00 0.00 0.00", "Al -2.76 0.83 0.00", "Al -0.83 2.76 0.00", "Al 2.76 -0.83 0.00", "Al 0.83 -2.76 0.00", "Al 0.99 -0.99 2.19", "Al -0.99 0.99 2.19", "Al 0.99 -0.99 -2.19", "Al -0.99 0.99 -2.19", "Al -2.96 -1.03 2.00", "Al 1.03 2.96 2.00", "Al 2.96 1.03 2.00", "Al -1.03 -2.96 2.00", "Al -2.96 -1.03 -2.00", "Al 1.03 2.96 -2.00", "Al 2.96 1.03 -2.00", "Al -1.03 -2.96 -2.00", "Al 2.99 2.99 0.00", "Al -2.99 -2.99 0.00"]}, "Bader_charges_and_volumes_in_PBEsol": "W -2.13 e and 31.1 Å³", "elastic_dipole_eV": {"PBEsol": [-6.9, -6.9, 1.8, 0.0, 0.0, 2.6], "r²SCAN": [-6.5, -6.5, 3.0, 0.0, 0.0, 3.0], "RPBE": [-6.2, -6.2, 2.1, 0.0, 0.0, 2.6]}, "relaxation_volume_Å3": {"PBEsol": -7.8, "r²SCAN": -5.9, "RPBE": -7.3}}, "hop": {"largest_moves_between_its_ends": "W by (2.1, 2.1, 0.0) Å", "barrier_eV": {"PBEsol": 2.54, "r²SCAN": 2.75, "RPBE": 2.43}, "migration_dipole_eV": {"PBEsol": [-1.3, -1.3, 7.5, 0.0, 0.0, 2.6], "r²SCAN": [-2.2, -2.2, 7.3, 0.0, 0.0, 3.0], "RPBE": [-0.9, -0.9, 7.4, 0.0, 0.0, 2.6]}, "migration_volume_Å3": {"PBEsol": 3.2, "r²SCAN": 1.6, "RPBE": 3.9}, "slopes_of_the_barrier": {"meV_per_%_of_biaxial_strain": {"(1 1 1), (1 1 -1)": {"PBEsol": 14, "r²SCAN": 24, "RPBE": 13}, "(1 -1 -1), (1 -1 1)": {"PBEsol": -51, "r²SCAN": -47, "RPBE": -53}}, "meV_per_%_of_strain_under_uniaxial_stress": {"[1 0 0], [0 1 0]": {"PBEsol": 34, "r²SCAN": 39, "RPBE": 32}, "[0 0 1]": {"PBEsol": -84, "r²SCAN": -87, "RPBE": -81}}}, "classical_rates_with_an_assumed_prefactor_of_1e13_per_s": {"at_400_°C": {"log10_of_hops_per_s": {"PBEsol": -6.0, "r²SCAN": -7.6, "RPBE": -5.2}, "factor_at_1_GPa_of_pressure": {"PBEsol": 0.71, "r²SCAN": 0.84, "RPBE": 0.66}, "range_of_the_methods_in_decades": 2.4}}}, "agreement_of_the_methods": "Each of the defect's volumes and slopes has 3 methods. Of the 7 that aren't close to zero, they agree on every sign, and their range is a median 25% of the largest size.", "series_in_PBEsol": {"hydrostatic_pressure": {"volume_change_%": [-1.5, 0.0, 1.5], "pressure_GPa": [1.28, 0.0, -1.19], "lowest_form": {"mean_distance_from_W_to_its_12_nearest_Al_Å": [2.769, 2.78, 2.789], "mean_distance_from_an_empty_site_of_Al_to_its_neighbours_Å": [2.772, 2.787, 2.803]}, "saddle": {"mean_distance_from_W_to_its_8_nearest_Al_Å": [2.733, 2.738, 2.743], "mean_distance_from_an_empty_site_of_Al_to_its_neighbours_less_any_that_has_left_its_site_Å": [2.798, 2.81, 2.822]}, "barrier_eV": [2.563, 2.54, 2.514]}, "biaxial_strain_on_(1 1 1)_unless_another_is_named": {"strain_%": [-2.0, -1.0, 0.0, 1.0, 2.0], "stress_GPa": [-3.16, -1.48, 0.0, 1.28, 2.36], "volume_change_per_unit_strain": 1.12, "lowest_form": {"mean_distance_from_W_to_its_12_nearest_Al_Å": [2.762, 2.771, 2.78, 2.786, 2.792], "mean_distance_from_an_empty_site_of_Al_to_its_neighbours_Å": [2.764, 2.776, 2.787, 2.798, 2.809]}, "saddle": {"plane": ["(1 1 1)", "(1 1 1)", null, "(1 -1 -1)", "(1 -1 -1)"], "mean_distance_from_W_to_its_8_nearest_Al_Å": [2.719, 2.729, 2.738, 2.735, 2.73], "mean_distance_from_an_empty_site_of_Al_to_its_neighbours_less_any_that_has_left_its_site_Å": [2.793, 2.802, 2.81, 2.82, 2.828]}, "barrier_eV": [2.493, 2.523, 2.54, 2.487, 2.431]}, "uniaxial_stress_along_[1 0 0]_unless_another_is_named": {"strain_%": [-1.0, 0.0, 1.0], "stress_GPa": [-0.74, 0.0, 0.73], "volume_change_per_unit_strain": 0.3, "lowest_form": {"direction": ["[1 0 0]", null, "[0 1 0]"], "mean_distance_from_W_to_its_12_nearest_Al_Å": [2.778, 2.78, 2.781], "mean_distance_from_an_empty_site_of_Al_to_its_neighbours_Å": [2.784, 2.787, 2.79]}, "saddle": {"direction": ["[1 0 0]", null, "[0 0 1]"], "mean_distance_from_W_to_its_8_nearest_Al_Å": [2.736, 2.738, 2.737], "mean_distance_from_an_empty_site_of_Al_to_its_neighbours_less_any_that_has_left_its_site_Å": [2.808, 2.81, 2.814]}, "barrier_eV": [2.514, 2.54, 2.459]}}, "run_times": ["PBEsol relaxation and search for lower states of the perfect supercell, in the DFT code (108 atoms): 37 s on 16 vCPUs (AMD EPYC).", "PBEsol relaxation and search for lower states, in the DFT code (107 atoms): 347 s on 16 vCPUs (AMD EPYC 9755).", "PBEsol relaxations and searches for lower states under strain of the perfect supercell, in the DFT code, 6 runs (108 atoms): 57 to 175 s each on 16 vCPUs (AMD EPYC).", "PBEsol relaxations and searches for lower states under strain, in the DFT code, 2 runs (107 atoms): 706 to 890 s each on 16 vCPUs (Intel Xeon, Intel Xeon 6975P-C).", "PBEsol relaxations and searches for lower states under strain, in the DFT code, in which at least one calculation stopped for want of memory (107 atoms): 299 s on 16 vCPUs (Intel Xeon).", "PBEsol relaxations and searches for lower states under strain, in the DFT code (107 atoms): 897 s on 32 vCPUs (AMD EPYC).", "PBEsol saddle search, in the DFT code (107 atoms): 256 s on 16 vCPUs (Intel Xeon).", "PBEsol saddle search and search for lower states, in the DFT code (107 atoms): 416 s on 16 vCPUs (Intel Xeon).", "PBEsol saddle searches and searches for lower states under strain, in the DFT code, 2 runs (107 atoms): 528 to 738 s each on 16 vCPUs (AMD EPYC, Intel Xeon).", "PBEsol saddle searches and searches for lower states under strain, in the DFT code, in which at least one calculation stopped for want of memory (107 atoms): 876 s on 16 vCPUs (AMD EPYC).", "PBEsol saddle searches and searches for lower states under strain, in the DFT code (107 atoms): 1,933 s on 32 vCPUs (Intel Xeon).", "r²SCAN relaxation and search for lower states of the perfect supercell, in the DFT code (108 atoms): 38 s on 16 vCPUs (AMD EPYC).", "r²SCAN relaxation and search for lower states, in the DFT code (107 atoms): 379 s on 16 vCPUs (AMD EPYC).", "r²SCAN saddle search and search for lower states, in the DFT code (107 atoms): 1,641 s on 16 vCPUs (Intel Xeon).", "RPBE relaxation and search for lower states of the perfect supercell, in the DFT code (108 atoms): 37 s on 16 vCPUs (AMD EPYC).", "RPBE relaxation and search for lower states, in the DFT code (107 atoms): 197 s on 16 vCPUs (AMD EPYC).", "RPBE saddle search and search for lower states, in the DFT code (107 atoms): 457 s on 16 vCPUs (Intel Xeon)."]}